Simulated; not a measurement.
{"formula": "NiPd3Se6", "space_group": "R3", "property": "magnetic ground state among collinear orders", "method": {"name": "r²SCAN", "program": "dft", "known_error": "On metals of V to Ni other than oxides and halides in our tests, it told rightly whether a magnet has a net moment or is an antiferromagnet in 82 of 96, made strong magnets' net moments 14% too large on average, and gave moments to 13 of 22 that have no magnetic order. Its competing phases and elements may have used any of our builds. Put on one zero, their energies agreed within 0.13 meV per atom in nine of ten, but about one magnetic run in fifty ended in another state."}, "notes": ["The moments are spins alone, and a site's is that within a sphere whose radius is about 0.4 of its atom's shortest bond.", "Plain r²SCAN's moments in the antiferromagnetic metals that we tested were about right where the measured ones are large, but 1 to 2 μB too high where those are about 2 μB or less. Plain r²SCAN also gives moments, small or large, to many metals that have no magnetic order.", "Without a U, r²SCAN can turn an insulating sulfide or selenide with moments into a metal, as r²SCAN did GaV₄S₈ in our tests, though most such metals had no gap in HSE06 either."], "caution": "Some of these results are doubtful; see the notes after them.", "values": {"magnetic_order": "antiferromagnetic", "kind_of_order_is_decided_in_this_method": false, "net_moment_μB_per_formula_unit": 0.0, "site_moments_μB": {"Ni": [0.46, -0.46]}, "list_of_orders": [{"order": "the ground state's order (spins opposed in 2/3 of the Ni–Ni pairs at 6.39 Å and 1/3 at 6.67 Å)", "energy_meV_per_magnetic_atom": -2.5}, {"order": "parallel spins", "energy_meV_per_magnetic_atom": 0}, {"order": "spins opposed in none of the Ni–Ni pairs at 6.39 Å and all at 6.67 Å", "energy_meV_per_magnetic_atom": 2.6}, {"order": "spins opposed in 2/3 of the Ni–Ni pairs at 6.39 Å and 2/3 at 6.67 Å", "energy_meV_per_magnetic_atom": 4.7}]}, "structure": {"cell": {"a": 6.389, "c": 16.688}, "sites": [["Ni", "3a", 0, 0, 0], ["Pd", "3a", 0, 0, 0.1946], ["Pd", "3a", 0, 0, 0.499], ["Pd", "3a", 0, 0, 0.6928], ["Se", "9b", 0.0044, 0.7037, 0.093], ["Se", "9b", 0.0145, 0.3608, 0.2643]], "relaxed_in": "r²SCAN", "starting_structure": "a calculated one from the Alexandria database"}, "ground_state": {"method": "r²SCAN", "program": "dft", "energy_above_hull_meV_per_atom": 60}, "notes_on_the_results": {"notes": ["By their coarse meshes of k-points, the list's energies can be several meV off.", "The magnetic order is undecided, since the lowest states are too close to rank with confidence. The values are for one of them. Spins are opposed in 2/3 of the Ni–Ni pairs at 6.39 Å and in 1/3 at 6.67 Å. The spins form alternating (101) layers, 5.3 Å apart. DFT often gives a metal weak moments that the real one lacks, so this one's may not be real.", "This is the lowest state found from seven collinear starts. The list's distances and energies, per Ni, are from rougher runs with fewer k-points, on the structure relaxed from parallel spins. With the full k-points, and relaxed only where that promised a gain, this state lies 2.9 meV per Ni below parallel spins. Relaxing this order promised next to no gain, so its structure is the one to which the parallel start relaxed. The list leaves out the state without moments, which lies at +5.1."]}}